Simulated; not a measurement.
{"formula": "Y4Zr3O12", "space_group": "P-1", "property": "a calculation that gave no result", "of": {"calculation": "a search for hops in a learned potential", "settings": {"ion": "Y", "by": "interstitial"}}, "method": {"name": "a search for hops in a learned potential, for the crystal as relaxed in r²SCAN", "program": "UPET 0.3.1, and the DFT code"}, "notes": ["The remaining notes are on the crystal's structure and ground state.", "The gap in r²SCAN is typically 20 to 30% too narrow, by our tests."], "structure": {"cell": {"a": 6.318, "b": 6.37, "c": 6.552, "alpha": 99.88, "beta": 98.48, "gamma": 99.61}, "sites": [["Y", "2i", 0.3027, 0.1345, 0.6097], ["Y", "2i", 0.3871, 0.6996, 0.8659], ["Zr", "1a", 0, 0, 0], ["Zr", "2i", 0.1518, 0.6025, 0.3301], ["O", "2i", 0.0224, 0.6788, 0.8823], ["O", "2i", 0.0787, 0.9126, 0.3046], ["O", "2i", 0.1716, 0.4303, 0.5746], ["O", "2i", 0.3138, 0.0662, 0.9406], ["O", "2i", 0.4114, 0.8115, 0.5657], ["O", "2i", 0.4137, 0.5837, 0.1795]], "relaxed_in": "r²SCAN", "starting_structure": "a calculated one from the Materials Project"}, "ground_state": {"method": "r²SCAN", "program": "dft", "energy_above_hull_meV_per_atom": 0, "magnetic_order": "none"}, "notes_on_the_results": {"notes": ["No barrier is given for interstitial Y, since the search in the learned potential failed to reach the saddle of a hop that may decide the barrier, and a second search, in PET-OMat, gave no sound path either. So DFT had no sound path to calculate. The search ran in the learned potential PET-MAD, in a supercell of 76 atoms that repeats every 9.1 Å, with the crystal's lattice held. The interstitial and its saddles were then relaxed again in a cell of 304 atoms (16.0 Å), whose energies are given. The potential has no notion of charge. The interstitial can rest in several forms. Form A is at (0.24, 0.21, 0.24), with 6 O at 2.21 to 2.31 Å, 2 Zr at 2.81 to 2.93 Å and 2 Y at 2.90 to 2.94 Å. Form B, which is 0.17 eV lower, is at (0.50, 0.50, 0.50), with 6 O at 2.17 to 2.22 Å, 2 Zr at 2.96 Å and 4 Y at 2.97 Å. Form C, which is 0.48 eV higher, is at (0.19, 0.37, 0.92), with 6 O at 2.14 to 2.33 Å, 1 more O at 2.53 Å, 3 Zr at 2.87 to 3.09 Å and 3 Y at 2.75 to 3.11 Å. Form D, which is 1.17 eV higher, is at (0.37, 0.93, 0.20), with 6 O at 2.15 to 2.47 Å, 1 more O at 2.69 Å, 2 Zr at 2.87 to 2.94 Å and 4 Y at 2.78 to 3.06 Å. Form E, which is 1.32 eV higher, is at (0.93, 0.19, 0.36), with 7 O at 2.17 to 2.44 Å, 3 Zr at 2.79 to 3.00 Å and 3 Y at 2.80 to 3.01 Å. Energies are counted from the interstitial's lowest form. The interstitial's lowest hops are one from form B to form A, of 2.48 Å, with its saddle at 0.88 eV (1.44 in the smaller cell); one from form B to form C, in which 2 atoms move together, by 2.76 and 2.35 Å, at 1.37 eV; one from form A to form C, in which 2 atoms move together, by 2.57 and 2.35 Å, at 1.46 eV; one from form A to form D, in which 2 atoms move together, by 2.55 and 2.41 Å, at 1.75 eV (2.22 in the smaller cell); one from form B to form D, in which 2 atoms move together, by 2.71 and 2.41 Å, at 1.76 eV (2.23 in the smaller cell). Of 40 candidate hops, 23 were followed to a saddle. The search dropped 4 of the 40 beforehand, for lying over about 5 eV halfway or for sliding to another resting place. As the potential relaxes them, without DFT, the hops that it followed to a saddle cross the crystal along [0 1 −1] at 2.01 eV, which fails a check and may be far off. That figure doesn't count as a value. Halfway along, and roughly relaxed by the potential in the smaller cell, 2 hops whose saddles weren't reached lie at 0.00 eV (though its saddle is probably over 1.56) and 0.10 eV (though its saddle is probably over 1.56). The search broke down there, so that is no result. Their bands had their highest images at 2.53 eV and 3.12 eV when given up, which is no result either. The search was then repeated with PET-OMat as the potential. As the potential relaxes them, without DFT, the hops that it followed to a saddle cross the crystal along c at 2.04 eV, which fails a check and may be far off. That figure doesn't count as a value. Halfway along, and roughly relaxed by the potential in the smaller cell, 2 hops whose saddles weren't reached lie at 0.53 eV (though its saddle is probably over 2.12) and 1.08 eV (though its saddle is probably over 2.12). The search broke down there, so that is no result. Their bands had their highest images at 6.08 eV and 33.70 eV when given up, which is no result either. Every barrier, place, length and energy here, but the perfect crystal's, comes from structures that the learned potential relaxed and DFT didn't. Fixed settings of the search for hops, unless a run says otherwise: BFGS relaxes the defect's forms to 0.015 eV/Å or for 150 steps, whichever comes first. Each hop is first relaxed halfway along, in up to 5 of the roomiest ways past the atoms in between. Only hops that may bear on a barrier, and a few more, get a band, by one of those ways. Another way gets one only if its middle lies below that band's top, so a lower way can be missed. A band starts with 5 to 9 images between its ends, and has springs of 1 eV/Å² and the improved tangent. FIRE moves it to 0.3 eV/Å or for 25 steps, and then, with its top image climbing and looser limits for the others, to 0.04 eV/Å or for 80 steps. A band that passes a resting place is split there. A top image that hasn't settled is then moved on its own, by BFGS. A hop is given up if its ends relax to other places, if over 0.12 eV/Å is left on its top image, or if an atom jumps over 2.2 Å between images. In a larger cell BFGS relaxes each form and saddle to 0.01 eV/Å or for 110 steps, with a saddle kept from moving along its unstable mode, or along its band if none is found. It counts as lost there if its fastest atom's distance to one of its 4 nearest neighbours changes by over 0.3 Å. Any band still running 120 minutes into the search is stopped, and so is any relaxation at 180 minutes. Fixed settings of the denser bands in PET-MAD: up to 12 hops that still have no saddle, and may decide the easiest path or the barrier that was asked for, get such bands from two starts, and keep the lower. Those have 7 to 35 images between their ends, whatever number the run has set, and springs of 5 eV/Å². FIRE moves them whole for up to 250 steps, and only then do their top images climb, by BFGS. They are given up 220 minutes into the search, and in this potential the search's other two limits on time are 180 minutes longer than usual. Within one search, any second potential only recalculates the energies, with no atom moved, and its figures aren't given here."]}, "run_times": {"this_calculation": ["The learned potential PET-MAD, relaxations and nudged elastic bands for an interstitial's hops, then single points of the smaller cell in PET-OMat (77 atoms, at least 23 paths, minima and saddles relaxed again with 305 atoms): 4.4 h on 16 vCPUs (AMD EPYC).", "The learned potential PET-OMat, relaxations and nudged elastic bands for an interstitial's hops, then single points of the smaller cell in PET-MAD (77 atoms, at least 22 paths, minima and saddles relaxed again with 305 atoms): 4.1 h on 16 vCPUs (AMD EPYC).", "Together these used 137 vCPU-hours."]}}